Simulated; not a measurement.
{"formula": "WMo3Te2Se2S4", "space_group": "P3m1", "property": "electric field gradients and quadrupole couplings", "method": {"name": "r²SCAN+rVV10", "program": "dft", "known_error": "In our tests on 74 crystals, 83 quadrupole couplings of various elements lay typically 10% from the measured ones, and within 25% four times in five, though small ones can be far off."}, "notes": ["The gradients are for atoms at rest. Vzz is the tensor's principal value of largest size. A coupling is the size of eQVzz/h, for the isotope's tabulated quadrupole moment Q (Stone, IAEA, INDC(NDS)-0833, 2021). A site's number counts its element's sites in the structure's order.", "Spin–orbit coupling is left out, which can move the gradients at and beside W and Te. In our tests it moved some heavy elements' by next to nothing, and Bi's in Bi₂Se₃ by over half.", "We haven't compared a gradient at W with measurement, so the known error doesn't cover it."], "caution": "The crystal's structure or ground state is in some doubt; see the notes after the results.", "values": {"sites": {"W": {"Vzz_1e21_V_per_m2": -19.7, "asymmetry": 0.0}, "Mo1": {"Vzz_1e21_V_per_m2": -1.17, "asymmetry": 0.0, "isotope": "95Mo", "quadrupole_coupling_size_MHz": 0.623, "highest_NQR_line_MHz": 0.187}, "Mo2": {"Vzz_1e21_V_per_m2": -6.84, "asymmetry": 0.0, "isotope": "95Mo", "quadrupole_coupling_size_MHz": 3.64, "highest_NQR_line_MHz": 1.09}, "Mo3": {"Vzz_1e21_V_per_m2": -9.16, "asymmetry": 0.0, "isotope": "95Mo", "quadrupole_coupling_size_MHz": 4.87, "highest_NQR_line_MHz": 1.46}, "Te1": {"Vzz_1e21_V_per_m2": -19.4, "asymmetry": 0.0}, "Te2": {"Vzz_1e21_V_per_m2": -19.7, "asymmetry": 0.0}, "Se1": {"Vzz_1e21_V_per_m2": -10.6, "asymmetry": 0.0}, "Se2": {"Vzz_1e21_V_per_m2": -10.0, "asymmetry": 0.0}, "S1": {"Vzz_1e21_V_per_m2": -5.81, "asymmetry": 0.0, "Vzz_axis": "along c", "isotope": "33S", "quadrupole_coupling_size_MHz": 9.75, "highest_NQR_line_MHz": 4.87}, "S2": {"Vzz_1e21_V_per_m2": -6.11, "asymmetry": 0.0, "Vzz_axis": "along c", "isotope": "33S", "quadrupole_coupling_size_MHz": 10.3, "highest_NQR_line_MHz": 5.13}, "S3": {"Vzz_1e21_V_per_m2": -5.71, "asymmetry": 0.0, "Vzz_axis": "along c", "isotope": "33S", "quadrupole_coupling_size_MHz": 9.58, "highest_NQR_line_MHz": 4.79}, "S4": {"Vzz_1e21_V_per_m2": -5.8, "asymmetry": 0.0, "Vzz_axis": "along c", "isotope": "33S", "quadrupole_coupling_size_MHz": 9.73, "highest_NQR_line_MHz": 4.87}}}, "structure": {"cell": {"a": 3.286, "c": 26.181}, "sites": [["W", "1a", 0, 0, 0], ["Mo", "1a", 0, 0, 0.5088], ["Mo", "1b", "1/3", "2/3", 0.243], ["Mo", "1b", "1/3", "2/3", 0.7654], ["Te", "1b", "1/3", "2/3", 0.4363], ["Te", "1b", "1/3", "2/3", 0.5814], ["Se", "1a", 0, 0, 0.1794], ["Se", "1a", 0, 0, 0.3065], ["S", "1a", 0, 0, 0.7073], ["S", "1a", 0, 0, 0.8235], ["S", "1b", "1/3", "2/3", 0.0583], ["S", "1b", "1/3", "2/3", 0.9417]], "relaxed_in": "r²SCAN+rVV10", "starting_structure": "a calculated one from the Alexandria database"}, "ground_state": {"method": "r²SCAN+rVV10", "program": "dft", "energy_above_hull_meV_per_atom": 58, "magnetic_order": "none"}, "notes_on_the_results": {"notes": ["By Löwdin's projections, S1's p orbital along the axis of Vzz holds 1.56 electrons, and the two across it 1.40 each on average; S2's p orbital along the axis of Vzz holds 1.56 electrons, and the two across it 1.39 each on average; S4's p orbital along the axis of Vzz holds 1.56 electrons, and the two across it 1.40 each on average. These counts move charge from anions to cations, so they compare only between sites with like neighbours, and to about 0.03 electron. In our tests an imbalance of under 0.2 electron followed the gradient poorly.", "At W, Mo1, Mo2, Mo3, Te1, Te2, Se1 and Se2, a coarser mesh of k-points may change the gradient by up to a quarter, or by 0.04 × 10²¹ V/m² where it is small.", "The remaining notes are on the crystal's structure and ground state.", "The crystal's relaxation moved far from the starting structure.", "The ground state's bands, in r²SCAN+rVV10, touch or overlap only slightly, and that functional can close a real gap."]}, "run_times": {"this_property": ["r²SCAN+rVV10 single point with electric field gradients, 2 runs (12 atoms): 15 s (450 k-points) and 34 s (900 k-points) on 16 vCPUs (AMD EPYC).", "r²SCAN+rVV10 single point (12 atoms, 450 k-points): 20 s on 16 vCPUs (AMD EPYC).", "Together these used 18 vCPU-minutes."]}}